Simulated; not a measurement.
{"formula": "Tl2PdBr2Cl2", "space_group": "Cmmm", "property": "refractive index and optical absorption", "method": {"name": "r²SCAN+rVV10 by independent particles, moved to HSE06's gap, without excitons, local fields, phonons or spin–orbit coupling", "program": "dft", "known_error": "In our tests on 54 crystals with direct gaps over 1.2 eV, it missed the refractive index measured below the gap by 3% on average, while Abbe numbers were about a quarter too high, and absorption near the edge was often only half the measured."}, "notes": ["If p, d or f levels of Tl form a band edge, spin–orbit coupling mixes them, which can brighten a weak or forbidden transition, though not one that parity forbids, and can shrink the spread between polarisations.", "The onsets share the error of HSE06's gap. We have no test on such crystals, and in our tests on nine compounds of Pd, Pt or Ir without moments, none an oxide, fluoride or chloride, HSE06 missed the measured gap by 0.3 eV on average, either way.", "In our tests on five halides of Tl or Pb, HSE06's gap with the coupling was 0.4 to 1.0 eV narrower than the measured one.", "Coordinates of k are in the reciprocal axes of the conventional cell."], "caution": "The crystal's structure or ground state is in some doubt; see the notes after the results.", "values": {"refractive_index_at_long_wavelengths": 2.09, "electronic_permittivity": 4.37, "refractive_index_at_589_nm": 2.19, "refractive_index_at_589_nm_by_polarisation": {"along a": 2.27, "along b": 2.25, "along c": 2.04}, "birefringence_at_long_wavelengths": 0.179, "birefringence_at_589_nm": 0.229, "abbe_number": null, "onset_of_direct_absorption_at_1_per_μm_eV": 3.25, "onset_above_band_gap_eV": 1.66, "onset_of_direct_absorption_at_10_per_μm_eV": 3.89, "direct_absorption_at_589_nm_per_μm": 0, "efficiency_of_an_ideal_solar_cell_0.5_μm_thick_by_direct_absorption_percent": 3.3}, "structure": {"cell": {"a": 9.731, "b": 10.631, "c": 4.213}, "sites": [["Tl", "4e", 0.25, 0.25, 0], ["Pd", "2c", 0.5, 0, 0.5], ["Br", "4h", 0.2475, 0, 0.5], ["Cl", "4j", 0, 0.2825, 0.5]], "relaxed_in": "r²SCAN+rVV10", "starting_structure": "a calculated one, made by putting other elements into a structure from the Materials Project or the Crystallography Open Database and relaxing it with the learned potential PET-OMat"}, "ground_state": {"method": "r²SCAN+rVV10", "program": "dft", "energy_above_hull_meV_per_atom": 10, "magnetic_order": "none"}, "notes_on_the_results": {"notes": ["Every transition is moved up by 0.89 eV, which makes the least direct gap 2.24 eV, as in HSE06. The band gap in HSE06 is 1.59 eV, and without phonons nothing is absorbed between the two.", "The transition across r²SCAN+rVV10's least direct gap, at a point near k = (0, 1, 0.14), is forbidden or nearly so: its Kane energy 2|p|²/m is under 0.01 eV. The first transition at that point whose mean Kane energy is 1 eV or more lies 2.15 eV higher.", "Direct absorption that is under 1 per μm, but can still matter in a thick piece, begins at the least direct gap of 2.24 eV.", "Some polarisation reaches 1 per μm at 3.04 eV, and at 3.31 eV all of them do, a spread of 0.27 eV. By axis, it is first reached at 3.31 eV along a, 3.04 eV along b and 3.31 eV along c.", "Up to 9 eV, the mean ε₂, smoothed by 0.1 eV, has peaks of 2.9 at 4.5 eV and 7.0 at 6.2 eV.", "The mean index rises by 0.0751 from 656 to 486 nm, for an Abbe number of 15.8, which doesn't count, since the crystal absorbs at or near those wavelengths.", "Sunlight (AM1.5G) offers 25.9 mA/cm² above the band gap of 1.59 eV, of which a film 500 nm thick on a mirror, with no reflection at its front, absorbs 2.9 by direct transitions. With only the radiative loss of a perfect absorber with that gap, a film's efficiency would be 3.3%. With so indirect a gap a real film also absorbs with a phonon's help, as silicon does, and could be far more efficient.", "The remaining notes are on the crystal's structure and ground state.", "In our tests on compounds of Rh, Ir, Pd, Pt or Au with oxygen or a halogen, so narrow a gap in r²SCAN+rVV10 was typically 45 to 65% narrower than HSE06's, which may itself be too wide."]}, "run_times": {"this_property": ["HSE06 single point with band energies (7 atoms, 105 k-points, bands at 5 k-points): 19 s on 16 vCPUs (Intel Xeon).", "r²SCAN+rVV10 single point with independent-particle optics (7 atoms, 168 k-points, 84-point k-mesh for the optics, 80 bands, k·p interpolation between the k-points): 50 s on 4 vCPUs (Intel Xeon).", "r²SCAN+rVV10 single point with independent-particle optics (7 atoms, 168 k-points, 1 k-point for the optics, 17 empty bands): 12 s on 4 vCPUs (AMD EPYC).", "Together these used 9.2 vCPU-minutes."]}}